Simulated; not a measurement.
{"formula": "Sc7Mg5", "space_group": "Cm", "property": "Bader charges", "method": {"name": "r²SCAN, with Bader's analysis of the density", "program": "our DFT code", "known_error": "In our tests on over 100 crystals, our DFT code's and VASP's mean charges of an element differed by 0.01 e in the median, and by about 0.3 e at most, in perchlorates, where our DFT code's match a calculation with all the electrons."}, "notes": ["Sites are numbered by element in the order of the structure's list, and are given only where an element's atoms differ by 0.05 e or more.", "A Bader charge is not an oxidation state: in a salt it's usually smaller, and in an alloy it also counts how the atoms share the space.", "Our own script averages the atoms' charges, and gives any maximum of the density on a bond between two like atoms of a non-metal or metalloid to those atoms.", "Electrons between the atoms, as in an electride, count as an atom's unless the density has a maximum there.", "The remaining notes are on the crystal's structure and ground state.", "r²SCAN can give a metal moments that are too large, or that the real one lacks, and can choose the wrong order."], "caution": "Some of these results are doubtful; see the notes after them.", "structure": {"cell": {"a": 16.689, "b": 3.295, "c": 11.95, "beta": 118.47}, "sites": [["Sc", "2a", 0, 0, 0], ["Sc", "2a", 0.0317, 0, 0.7518], ["Sc", "2a", 0.1627, 0, 0.5019], ["Sc", "2a", 0.1981, 0, 0.2548], ["Sc", "2a", 0.3649, 0, 0.7508], ["Sc", "2a", 0.4977, 0, 0.5036], ["Sc", "2a", 0.833, 0, 0.5048], ["Mg", "2a", 0.3299, 0, 0.9979], ["Mg", "2a", 0.5277, 0, 0.2498], ["Mg", "2a", 0.6671, 0, 0.0039], ["Mg", "2a", 0.6963, 0, 0.7514], ["Mg", "2a", 0.8632, 0, 0.2496]], "relaxed_in": "r²SCAN", "starting_structure": "a calculated one from the Alexandria database"}, "values": {"mean_charges_e": {"Sc": null, "Mg": -0.3}, "charges_of_unlike_sites_e": {"Mg1": -0.42, "Mg2": -0.16, "Mg3": -0.41, "Mg4": -0.01, "Mg5": -0.48}, "mean_basin_volumes_Å3": {"Sc": 22.1, "Mg": 25.0}, "electrons_outside_the_atoms_per_formula_unit": null}, "ground_state": {"method": "r²SCAN", "program": "our DFT code", "energy_above_hull_meV_per_atom": 37, "magnetic_order": "antiferromagnetic"}, "notes_on_the_results": {"notes": ["The density has maxima away from the nuclei, whose 1.12 electrons per formula unit belong to no atom.", "Some are so faint that a small change of the density could remove them. Sc has +0.37 e with them and about +0.23 without, so its charge is not settled.", "The basins leave out 3% of the cell, where the density is under 0.001 electrons per bohr³ or belongs to no atom."]}, "run_times": {"this_property": ["Our DFT code, r²SCAN single point with Bader charges (24 atoms, 192 k-points, spin-polarised): 8.1 min on 16 vCPUs (AMD EPYC)."]}}